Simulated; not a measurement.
{"formula": "Na3ScNp2Se6", "space_group": "C2/m", "property": "relaxed structure and formation energy", "method": {"name": "r²SCAN+rVV10", "program": "dft", "known_error": "On compounds of Pa to Cm in our tests, with or without rVV10, it missed over 50 measured formation enthalpies by 0.07 to 0.08 eV per atom and 147 volumes by 2.2% on average."}, "notes": ["A learned potential took the relaxation's first steps, and DFT finished it. No distortion of lower symmetry was looked for, except any that an order of spins or orbitals brings, so the crystal may be unstable against one.", "The values with spin–orbit coupling rest on a further run, with no atom moved and the spins started along c. All the others leave it out. With Pa to Cm we haven't tested the coupling's effect on the formation energy against measurement, and it can differ much between functionals and between programs.", "The hull is built from a list of measured and predicted phases of these elements, in the same method. Most of those were relaxed by a learned potential and then loosely by DFT, which in a few left the potential's cell as it was.", "In our tests the cohesive energies of 22 transition metals missed by 0.4 eV per atom on average, and a compound carries its elements' errors in proportion.", "In our tests the cohesive energies of Th to Cm missed by up to 1 eV per atom.", "A label such as Na1 counts that element's sites, in the structure's order.", "The formation energy is relative to bcc Na, hcp Sc (ferromagnetic in r²SCAN+rVV10, unlike the real metal; the moments lower that metal by about 40 meV per Sc atom), α-Np and trigonal Se.", "Our list of phases has no other structure of this formula, so none was compared.", "A partly filled 5f shell has several states in r²SCAN, and a calculation can end in one that is up to 0.1 eV per atom above the lowest, with another gap and another ranking of the magnetic orders.", "The moments on neptunium are the spins alone, without the orbital moment, which opposes the spin and is usually as large or larger. The real moments on neptunium, and their order, may be quite different, or they may vanish.", "Neptunium has no stable isotope, so this crystal is radioactive.", "With spin–orbit coupling a gap in r²SCAN+rVV10 is usually too narrow, so it needn't be nearer the real one than the gap without.", "r²SCAN+rVV10 can choose the wrong magnetic order, or give one to a crystal that really has none."], "caution": "Some of these results are doubtful; see the notes after them.", "structure": {"cell": {"a": 7.164, "b": 12.412, "c": 7.237, "beta": 109.36}, "sites": [["Na", "2a", 0, 0, 0], ["Na", "4g", 0, 0.3307, 0], ["Sc", "2d", 0, 0.5, 0.5], ["Np", "4h", 0, 0.1663, 0.5], ["Se", "4i", 0.2627, 0, 0.731], ["Se", "8j", 0.2351, 0.3423, 0.7323]], "relaxed_in": "r²SCAN+rVV10", "before_relaxation": {"source": "a calculated one from the Alexandria database", "space_group": "C2/m", "cell": {"a": 7.117, "b": 12.333, "c": 7.377, "beta": 108.79}, "sites": [["Na", "2a", 0, 0, 0], ["Na", "4g", 0, 0.3323, 0], ["Sc", "2d", 0, 0.5, 0.5], ["Np", "4h", 0, 0.1667, 0.5], ["Se", "4i", 0.255, 0, 0.7265], ["Se", "8j", 0.2363, 0.3395, 0.7277]]}}, "values": {"formation_energy_eV_per_atom": -1.758, "energy_above_hull_meV_per_atom": 14, "cohesive_energy_eV_per_atom": 4.56, "band_gap_eV": 0.5, "gap_is_direct": false, "least_direct_gap_eV": 0.87, "density_g_per_cm3": 5.81, "volume_Å3_per_atom": 25.3, "magnetic_order": "ferromagnetic", "kind_of_order_is_decided_in_this_method": true, "net_moment_μB_per_formula_unit": 8.0, "formation_energy_with_spin_orbit_eV_per_atom": -1.725, "band_gap_with_spin_orbit_eV": 0.31, "dimensions_of_bonding": 3, "is_polar": false, "nearest_neighbours_Å": {"Sc–Se": 2.75, "Np–Se": 2.92, "Na–Se": 2.96}, "neighbours": {"Na1": "6 Se (4 at 2.96 and 2 at 3.12 Å) [NaSe₆ octahedron, angles 83 to 97°]", "Na2": "6 Se (2 at 2.96, 2 at 2.98 and 2 at 3.09 Å) [NaSe₆ octahedron, angles 82 to 95°]", "Sc": "6 Se (2 at 2.75 and 4 at 2.76 Å) [ScSe₆ octahedron]", "Np": "6 Se at 2.92 Å [NpSe₆ octahedron, angles 83 to 94°]", "Se1": "1 Sc at 2.75 Å, 2 Np at 2.92 Å and 3 Na (2 at 2.98 and 1 at 3.12 Å)", "Se2": "1 Sc at 2.76 Å, 2 Np at 2.92 Å and 3 Na (2 at 2.96 and 1 at 3.09 Å)"}, "lowest_mixture_of_other_formulas": [{"formula": "NaNpSe2", "space_group": "R-3m", "share_of_atoms": 0.667, "formation_energy_eV_per_atom": -1.734, "structure_is_from": "OQMD"}, {"formula": "NaScSe2", "space_group": "R-3m", "share_of_atoms": 0.333, "formation_energy_eV_per_atom": -1.847, "structure_is_by_analogy": true}], "energy_above_that_mixture_meV_per_atom": 14}, "notes_on_the_results": {"notes": ["Through its 6 Se, each Na shares edges with 6 Na, 2 Sc and 4 Np, and corners with 2 Sc and 4 Np. Through its 6 Se, Sc shares edges with 6 Na and 6 Np, and corners with 6 Na. Through its 6 Se, Np shares edges with 6 Na, 3 Sc and 3 Np, and corners with 6 Na.", "The gap depends on the magnetic order: on the k-points of the final runs in r²SCAN+rVV10, an order with opposed spins at +1.6 meV per Np has a gap about 0.4 eV wider than the given order's.", "The band gap is indirect, from Γ to the zone-boundary point k = (0, 1, 0). Both edges of the gap belong to the majority spin. The least direct gap within one spin lies at the zone-boundary point k = (0, 1, 0). r²SCAN puts the filled 5f levels of neptunium too high and the empty ones too low, so the real gap may be much wider than r²SCAN's. Here k is in the reciprocal axes of the conventional cell."]}, "run_times": {"relaxation_and_ground_state": ["The learned potential PET-OMat, first guess at the structure, which DFT may not use (12 atoms): 5 s on 4 vCPUs (AMD EPYC).", "r²SCAN+rVV10 single point, 6 runs (12 atoms, spin-polarised): from 60 s to 2.2 min (both of those: 36 k-points, light settings) on 4 vCPUs (Intel Xeon), summing to 8.1 min.", "r²SCAN+rVV10 single point, 14 runs (spin-polarised): from 25 s (12 atoms, 135 k-points) to 3.6 min (48 atoms, 12 k-points, light settings) on 16 vCPUs, summing to 22 min.", "r²SCAN+rVV10 single point (24 atoms, 90 k-points, spin-polarised): 2.1 min on 32 vCPUs (Intel Xeon).", "r²SCAN+rVV10 relaxation, 2 runs (spin-polarised): 3.0 min (12 atoms, 4×4×4 k-mesh, 6 steps) and 9.2 min (24 atoms, 32 k-points, 5 steps) on 16 vCPUs (Intel Xeon).", "r²SCAN+rVV10 single point with band energies, 3 runs (12 atoms, spin-polarised): from 16 s (36 k-points, bands at 14 k-points) to 1.8 min (180 k-points, bands at 35 k-points) on 16 vCPUs, summing to 2.7 min.", "r²SCAN+rVV10+SOC single point with band energies, 2 runs (12 atoms, 36 k-points): 96 s (bands at 14 k-points) and 9.2 min (with a search for the band edges over many further k-points) on 16 vCPUs.", "Together these used 14 vCPU-hours."]}}